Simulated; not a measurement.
{"material": "amorphous SiO₂/largely crystalline HfO₂ with an oxide layer of 75% Ti and 25% Hg", "family": "dipole layers between amorphous silica and largely crystalline hafnia", "design": {"dopant": "Ti", "codopant": "Hg", "share": 25}, "added_cations_1e14_per_cm2": {"Hg": 1.81, "Ti": 5.44}, "method": "Learned potentials made this structure. NEP89 quenched the two films, and PET-MAD relaxed them, and then, with every mass set to 25 u, melted the middle of the stack at 5000 K, held it at 3200 K for 4.5 ps, cooled it to 1400 K in 9 ps and then to 100 K, and relaxed it. r²SCAN at 500 eV (PAW, Γ point, dipole correction) then relaxed it for up to 12 steps, towards 0.12 eV/Å. Atoms tagged 0 stayed where the potentials put them, and those tagged 2 moved as one body. The undoped stacks' and crystalline oxides' values were calculated beforehand in the DFT code, with the same PAW files. A threshold shift is the vacuum step of a blank, which is the same stack with a layer of HfO₂, less this stack's.", "check_against_measurements": "This method missed its check: for six elements, differences between mean shifts were 0.32 V off, where 0.25 was allowed and predicting no change gives 0.44. That supports a large change's direction, and not its size. The other quantities are unchecked. No measured shift was compared for Hg. Measured with Ti alone, in other stacks: about +0.25 V for 1 nm of its oxide (Maeng et al., Applied Physics Letters 96, 082905, 2010).", "limits": "There is no silicon channel, gate metal or fixed charge, and the layer was put at the interface by hand. The potentials have no explicit long-range electrostatics. PET-MAD's energies favour large dipoles more than r²SCAN's do, so it probably exaggerates differences between layers. The slab's free faces can set its gap. The melt's height is fixed by an assumed volume for each oxide, which the added thickness mostly repeats.", "note": "This is one small glass. Its step scatters from glass to glass by 0.6 to 1.2 V, depending on the layer, so only the mean of many is a prediction. A state's shares are as the DFT code divides it among the atoms, and another division would give other shares.", "zero_of_the_shifts": "The blank only adds HfO₂ to HfO₂, which should shift nothing, yet its vacuum step lies 0.26 ± 0.05 V from that of the stack with no layer, for an unknown cause. So the zero of these shifts is unsure by about that much, and those from the blank were mostly more negative than the measured ones.", "threshold_shift_of_all_cells_V": {"mean": -0.39, "standard_error": 0.068, "cells": 112, "mean_from_the_stack_with_no_layer": -0.12}, "r2SCAN": {"vacuum_step_hafnia_less_silica_eV": -0.729, "slab_gap_eV": 2.106, "highest_filled_state_shares": {"Si": 0.0, "O": 0.96, "Hf": 0.04, "Ti": 0.0, "Hg": 0.0}, "lowest_empty_state_shares": {"Si": 0.02, "O": 0.46, "Hf": 0.03, "Ti": 0.07, "Hg": 0.42}, "threshold_shift_V": -0.887, "largest_force_left_eV_per_angstrom": 0.694, "dopants": {"Hg": {"effective_coordination_number": 2.42, "oxygen_bond_angstrom": 2.098, "share_of_its_oxygens_on_Si": 0.4, "share_of_its_oxygens_on_Hf": 0.6}, "Ti": {"effective_coordination_number": 4.14, "oxygen_bond_angstrom": 1.864, "share_of_its_oxygens_on_Si": 0.17, "share_of_its_oxygens_on_Hf": 0.7}}, "Si_O_Si_bridges": 42, "oxygens_on_one_Si": 12, "O_O_bonds": 0}, "structure_from_the_learned_potentials": {"cell_angstrom": [10.5, 10.5, 29.0], "elements": "Si O Si O O O O O O Si O O O O Si Si O Si O Si O O O O Si O Si Si O O Si O O Si Si Si O O O Si O Si O O O Si Si Si Si O O O O O O O O O O O Si Si O O Si O O Si O O O O Hf O O O O O O O O O O O Hf Hf Hf O Hf O O O O O Hf Hf O O Hf O Hf O O O Hf O O O O Hf Hf O O Hf O O O O Hf Hf O O Hf Hf O O Hf O O Hf O O O Hf Hf O O O Hf O Hf O Hf O O Ti Hg O Ti O Hg O O O O Ti O O O O O O Ti O Ti Ti", "tags": "1110101011001010111000011000011000001001101011011110011011100010000111001111212221121112122211122121222212112221222121112112111221111221122122221111111111111111111111", "positions_angstrom": [[6.753, 8.994, 10.949], [1.349, 9.643, 11.93], [2.419, 8.491, 11.658], [9.895, 1.526, 6.23], [8.911, 3.624, 16.209], [2.95, 8.216, 5.508], [3.51, 8.212, 12.784], [3.954, 6.67, 8.933], [2.33, 4.554, 11.782], [0.362, 0.421, 11.918], [7.539, 0.433, 5.462], [5.524, 9.154, 5.433], [1.539, 7.087, 11.63], [8.316, 4.594, 7.874], [8.579, 1.266, 13.243], [4.426, 3.384, 8.756], [3.884, 2.602, 15.522], [7.209, 4.558, 9.048], [2.09, 2.377, 10.442], [0.412, 2.685, 6.773], [1.203, 8.597, 7.419], [1.874, 0.763, 8.398], [1.94, 2.366, 6.357], [7.352, 6.018, 9.735], [8.136, 6.329, 11.124], [10.326, 4.081, 6.208], [7.068, 9.426, 5.903], [8.041, 10.284, 8.503], [0.317, 2.795, 8.402], [5.685, 8.353, 9.908], [3.103, 3.187, 11.413], [9.375, 7.399, 7.454], [2.1, 6.208, 7.002], [9.219, 7.242, 5.836], [4.06, 9.236, 6.163], [2.875, 1.327, 7.208], [1.034, 1.508, 12.882], [3.12, 4.274, 8.428], [8.546, 5.795, 5.511], [10.357, 3.819, 15.41], [5.983, 9.514, 12.238], [1.636, 7.568, 6.23], [7.822, 7.861, 11.448], [5.764, 4.244, 8.403], [7.43, 3.515, 10.271], [7.418, 3.676, 11.897], [8.265, 1.59, 6.339], [4.266, 8.234, 9.192], [0.514, 6.729, 10.425], [4.416, 3.225, 10.388], [7.577, 10.093, 10.033], [0.289, 7.352, 5.303], [3.415, 0.221, 6.164], [9.73, 5.991, 11.02], [3.098, 8.777, 10.193], [9.588, 9.929, 8.167], [0.011, 4.346, 13.875], [6.068, 3.4, 12.72], [9.346, 0.086, 12.444], [7.849, 1.303, 7.917], [10.303, 8.498, 8.217], [2.657, 5.803, 8.477], [1.319, 5.857, 9.367], [7.112, 9.356, 7.535], [8.732, 4.411, 6.33], [4.313, 8.902, 7.714], [8.168, 8.371, 5.302], [1.054, 1.739, 9.421], [7.091, 0.961, 13.843], [0.01, 8.107, 9.753], [4.19, 2.051, 7.853], [7.878, 3.098, 5.837], [2.204, 1.713, 14.495], [0.989, 5.672, 20.086], [9.23, 3.785, 19.062], [0.601, 8.238, 19.629], [0.792, 4.282, 23.697], [0.999, 2.718, 15.69], [4.294, 4.282, 23.697], [0.793, 9.531, 23.698], [9.545, 1.872, 21.688], [4.078, 0.399, 20.079], [6.238, 3.938, 17.911], [7.794, 9.53, 23.697], [4.892, 9.061, 13.894], [8.014, 1.457, 16.001], [6.201, 7.177, 19.563], [4.295, 9.53, 23.697], [2.408, 7.188, 19.533], [6.044, 9.848, 21.878], [6.042, 1.875, 21.688], [9.545, 9.847, 21.877], [8.005, 0.742, 20.092], [6.253, 7.963, 14.913], [0.639, 4.77, 18.376], [2.543, 8.38, 23.268], [4.29, 7.09, 23.635], [0.438, 5.142, 16.28], [9.545, 3.131, 23.27], [5.822, 8.893, 18.477], [4.294, 5.715, 22.167], [7.796, 4.281, 23.698], [7.796, 7.089, 23.638], [4.295, 1.841, 23.645], [9.653, 1.875, 19.53], [2.544, 4.6, 21.879], [9.645, 6.219, 18.148], [8.878, 1.148, 17.8], [9.545, 4.595, 21.875], [6.044, 3.13, 23.271], [9.545, 8.38, 23.269], [5.784, 0.887, 17.949], [0.794, 7.089, 23.642], [4.295, 0.468, 22.172], [2.538, 7.126, 21.684], [4.332, 6.455, 19.967], [0.795, 1.84, 23.643], [9.389, 1.503, 14.63], [5.295, 2.093, 14.028], [7.572, 10.055, 18.552], [2.546, 1.878, 21.69], [1.752, 10.498, 15.308], [7.908, 4.895, 18.025], [2.544, 3.132, 23.272], [0.074, 0.891, 10.373], [0.746, 0.7, 20.055], [2.492, 1.717, 19.472], [6.045, 4.598, 21.88], [6.045, 7.123, 21.686], [4.91, 2.601, 17.325], [0.974, 2.827, 18.734], [3.686, 3.1, 18.795], [7.619, 5.786, 19.913], [7.795, 0.465, 22.17], [0.794, 5.717, 22.168], [2.351, 5.886, 17.977], [8.816, 7.287, 15.428], [7.794, 1.839, 23.64], [0.796, 0.468, 22.171], [8.551, 2.63, 12.366], [7.796, 5.714, 22.168], [9.547, 7.123, 21.686], [6.044, 8.38, 23.268], [2.545, 9.852, 21.88], [3.534, 2.466, 12.818], [1.471, 5.389, 13.269], [5.531, 5.397, 14.567], [8.907, 8.694, 17.892], [0.075, 6.968, 15.75], [3.042, 0.624, 17.681], [3.497, 6.178, 16.174], [3.703, 8.569, 15.679], [0.813, 6.973, 14.176], [6.363, 2.525, 15.719], [1.024, 8.181, 16.684], [7.455, 8.072, 16.261], [3.156, 8.701, 18.408], [7.779, 8.491, 20.02], [7.66, 5.264, 12.249], [4.273, 0.381, 14.184], [7.422, 9.991, 16.346], [6.893, 6.697, 17.533], [2.36, 9.391, 16.552], [2.728, 5.075, 14.372], [4.412, 10.127, 18.527], [9.454, 7.668, 19.387]]}, "structure_after_r2SCAN": {"cell_angstrom": [10.5, 10.5, 29.0], "elements": "Si O Si O O O O O O Si O O O O Si Si O Si O Si O O O O Si O Si Si O O Si O O Si Si Si O O O Si O Si O O O Si Si Si Si O O O O O O O O O O O Si Si O O Si O O Si O O O O Hf O O O O O O O O O O O Hf Hf Hf O Hf O O O O O Hf Hf O O Hf O Hf O O O Hf O O O O Hf Hf O O Hf O O O O Hf Hf O O Hf Hf O O Hf O O Hf O O O Hf Hf O O O Hf O Hf O Hf O O Ti Hg O Ti O Hg O O O O Ti O O O O O O Ti O Ti Ti", "tags": "1110101011001010111000011000011000001001101011011110011011100010000111001111212221121112122211122121222212112221222121112112111221111221122122221111111111111111111111", "positions_angstrom": [[6.745, 9.034, 10.946], [1.307, 9.628, 11.934], [2.42, 8.531, 11.654], [9.895, 1.526, 6.23], [9.017, 3.659, 15.961], [2.95, 8.216, 5.508], [3.498, 8.275, 12.798], [3.954, 6.67, 8.933], [2.551, 4.666, 11.802], [0.354, 0.429, 11.897], [7.539, 0.433, 5.462], [5.524, 9.154, 5.433], [1.547, 7.097, 11.666], [8.316, 4.594, 7.874], [8.547, 1.288, 13.16], [4.426, 3.384, 8.756], [3.898, 2.702, 15.465], [7.202, 4.575, 9.037], [2.061, 2.499, 10.436], [0.412, 2.685, 6.773], [1.203, 8.597, 7.419], [1.874, 0.763, 8.398], [1.94, 2.366, 6.357], [7.331, 6.052, 9.698], [8.191, 6.418, 11.013], [10.326, 4.081, 6.208], [7.068, 9.426, 5.903], [8.041, 10.284, 8.503], [0.317, 2.795, 8.402], [5.666, 8.37, 9.932], [3.147, 3.222, 11.384], [9.375, 7.399, 7.454], [2.1, 6.208, 7.002], [9.219, 7.242, 5.836], [4.06, 9.236, 6.163], [2.875, 1.327, 7.208], [1.05, 1.494, 12.866], [3.12, 4.274, 8.428], [8.546, 5.795, 5.511], [10.539, 3.826, 15.352], [6.006, 9.456, 12.286], [1.636, 7.568, 6.23], [7.888, 7.934, 11.361], [5.764, 4.244, 8.403], [7.38, 3.588, 10.333], [7.474, 3.806, 11.938], [8.265, 1.59, 6.339], [4.264, 8.235, 9.186], [0.554, 6.752, 10.415], [4.461, 3.202, 10.382], [7.533, 10.145, 10.027], [0.289, 7.352, 5.303], [3.415, 0.221, 6.164], [9.748, 6.0, 10.909], [3.079, 8.773, 10.184], [9.588, 9.929, 8.167], [0.508, 4.359, 13.842], [6.128, 3.796, 12.924], [9.304, 0.131, 12.332], [7.849, 1.303, 7.917], [10.303, 8.498, 8.217], [2.657, 5.803, 8.477], [1.356, 5.847, 9.403], [7.112, 9.356, 7.535], [8.732, 4.411, 6.33], [4.313, 8.902, 7.714], [8.168, 8.371, 5.302], [1.074, 1.766, 9.412], [7.006, 1.082, 13.6], [0.064, 8.134, 9.757], [4.19, 2.051, 7.853], [7.878, 3.098, 5.837], [2.246, 1.632, 14.457], [0.915, 5.862, 20.012], [9.251, 3.821, 18.93], [0.565, 8.347, 19.509], [0.845, 4.38, 23.636], [1.053, 2.631, 15.677], [4.347, 4.38, 23.636], [0.846, 9.629, 23.637], [9.598, 1.971, 21.627], [4.13, 0.496, 20.013], [6.277, 4.0, 17.795], [7.847, 9.628, 23.636], [4.869, 9.062, 13.941], [8.062, 1.47, 15.963], [6.233, 7.263, 19.528], [4.348, 9.629, 23.636], [2.454, 7.302, 19.514], [6.097, 9.946, 21.817], [6.095, 1.973, 21.627], [9.598, 9.946, 21.816], [8.059, 0.804, 20.018], [6.188, 7.674, 14.779], [0.63, 4.818, 18.383], [2.596, 8.478, 23.207], [4.343, 7.189, 23.574], [0.597, 5.116, 16.269], [9.598, 3.229, 23.209], [5.849, 8.965, 18.498], [4.347, 5.814, 22.106], [7.849, 4.379, 23.637], [7.849, 7.187, 23.577], [4.348, 1.939, 23.584], [9.705, 1.914, 19.482], [2.596, 4.698, 21.818], [9.684, 6.275, 17.948], [8.937, 1.136, 17.718], [9.598, 4.693, 21.814], [6.097, 3.228, 23.21], [9.598, 8.478, 23.208], [5.888, 0.947, 17.922], [0.847, 7.187, 23.581], [4.348, 0.567, 22.111], [2.591, 7.224, 21.623], [4.371, 6.567, 19.895], [0.848, 1.938, 23.582], [9.36, 1.368, 14.551], [5.286, 2.16, 14.005], [7.595, 10.121, 18.511], [2.599, 1.976, 21.629], [1.753, 10.453, 15.273], [7.921, 4.982, 17.977], [2.597, 3.23, 23.211], [0.118, 0.898, 10.356], [0.808, 0.767, 19.977], [2.55, 1.807, 19.45], [6.098, 4.696, 21.819], [6.098, 7.222, 21.625], [4.958, 2.631, 17.271], [1.018, 2.922, 18.762], [3.728, 3.172, 18.703], [7.726, 5.898, 19.824], [7.848, 0.564, 22.109], [0.846, 5.816, 22.107], [2.428, 5.882, 18.022], [8.872, 7.292, 15.294], [7.847, 1.937, 23.579], [0.848, 0.566, 22.11], [8.577, 2.751, 12.419], [7.849, 5.813, 22.107], [9.6, 7.221, 21.625], [6.097, 8.479, 23.207], [2.598, 9.95, 21.82], [3.578, 2.482, 12.766], [1.824, 5.556, 13.29], [6.064, 5.8, 13.891], [8.78, 8.624, 17.692], [0.098, 6.981, 15.829], [3.135, 0.716, 17.592], [3.199, 5.818, 16.195], [3.794, 8.682, 15.71], [1.002, 6.938, 14.289], [6.4, 2.51, 15.667], [1.078, 8.159, 16.726], [7.625, 8.098, 16.307], [3.164, 8.806, 18.406], [7.892, 8.563, 19.934], [7.797, 5.394, 12.221], [4.289, 0.433, 14.166], [7.338, 9.983, 16.165], [6.894, 6.749, 17.462], [2.424, 9.405, 16.55], [3.41, 5.503, 14.236], [4.462, 10.224, 18.468], [9.5, 7.617, 19.414]]}, "run_times": ["melt and quench of 2 cells with the learned potential PET-MAD, 64 runs (166 atoms): 3,304 to 5,383 s each on 4 vCPUs (AMD EPYC, Intel Xeon).", "r²SCAN relaxation, 123 runs (166 atoms): 114 to 1,283 s each on 16 vCPUs (AMD EPYC, Intel Xeon).", "HSE06 single point, 4 runs (166 atoms): 434 to 530 s each on 16 vCPUs (AMD EPYC)."]}